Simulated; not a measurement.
{"fragment": "Zn(C2H5)2Cl", "formula": "ZnC4H10Cl", "face": "Ir(111)", "about": "Part of a network of reactions for the thermal atomic layer deposition of Ir on itself. The slab was cut from the crystal at rev-vdW-DF2's lattice (a = 3.859 Å), and is 11.1 Å thick, with its lowest 67% of atoms held. In rev-vdW-DF2's tests of this slab with Cl, CO and an adatom, a finer k-mesh than the energies' moved an energy of adsorption by up to 0.02 eV (1.0%), a wider cell (where the site was the same) by 0.05 eV (2.3%), and more held layers by 0.06 eV (2.9%), where the percentages are of those energies' mean size.", "method": "Plane-wave PAW DFT. rev-vdW-DF2 made the structures and vibrations, from starts that learned potentials proposed, and r²SCAN+rVV10, optB88-vdW and RPBE are single points on those structures. optB88-vdW is close kin to rev-vdW-DF2, so their agreement shows little, and RPBE has no dispersion, so it binds large fragments too weakly. A star marks what is adsorbed. Each fragment is alone in its cell on a clean face, where a film that grows is crowded and rough. Energies are electronic, with no zero-point energy unless they say so. The slab is Ir96, with its lowest 64 atoms held, in a cell of 1.03 nm² by 27.5 Å, with a dipole correction. Its k-mesh is 2×2 shifted for structures and 3×3 shifted for energies, which are extrapolated from a Gaussian smearing of 0.2 eV. Each energy had a search for lower electronic states. rev-vdW-DF2's also tested for a magnet, and the other methods have spin only where it found one. Free molecules and solids were relaxed in rev-vdW-DF2 too, in cells and meshes of their own, and each method has one cutoff for them and the slab. Atoms count as bonded within 1.22 times the sum of their covalent radii plus 0.1 Å, and hollows of different stacking aren't told apart. Wavenumbers are with the slab held still, so by the reduced mass the stretch of a bond to one of its atoms is too low, by up to about half where that atom is much the lighter.", "search": "The learned potential PET-MAD relaxed 112 starts, which were made by docking it at random sites. Another learned potential relaxed 144 more starts. DFT relaxed 3 of the proposed structures.", "known_errors": ["Against 9 binding energies of H, O and small molecules on Ru, Rh and Ir, derived from measurements, the mean absolute error was 0.33 eV (29% of the mean size) in rev-vdW-DF2, 0.49 (43%) in r²SCAN+rVV10, 0.33 (29%) in optB88-vdW and 0.29 (25%) in RPBE. In rev-vdW-DF2, all of them were too strong. RPBE's error is mostly that of NH₃ and two alkanes, which it binds too weakly or not at all. In rev-vdW-DF2, 7 differences between them of over 0.2 eV (0.61 on average) were 25% off, and 100% had the right sign. So rev-vdW-DF2 missed our pass mark (0.2 eV and 25%, with differences under 50% off and 85% right in sign). Trends between faces are barely tested. No measured case had a halogen, a precursor or a large ligand, or was on Mo or a compound.", "In all 26 whole reactions that were checked against tabulated enthalpies (of metal halides, carbonyls and RuO₄), all four methods put the way from the gaseous precursor to the film too far uphill, by a mean 1.6 to 1.9 eV a molecule (47% to 57% of the mean size). Their spread doesn't show this error, and how it's shared among the steps is unknown.", "A random 75 early fragments were searched again, about three times as hard and from another seed. In rev-vdW-DF2 that found a state over 0.1 eV lower (3% of a mean formation energy) in 6 of them, by at most 0.8 eV. The larger ones among them had had about 50 to 65 starts on PET-MAD, where later ones have 112."], "first_starts_that_became_something_else_on_PET-MAD": {"Zn(C2H5)* + C2H5* + Cl*": 87, "Zn(C2H5)Cl* + C2H5*": 18, "ZnCl* + 2 C2H5*": 5, "Zn(C2H5)2* + Cl*": 2}, "outcome": "No minimum was found in which it stays whole. In rev-vdW-DF2 the lowest of its starts relaxed to ZnCl* + 2 C2H5*.", "run_times": ["a search for a fragment's poses with the learned potential PET-MAD (112 atoms): 1,131 s on 16 vCPUs (AMD EPYC).", "relaxations with a learned potential, and not DFT (112 atoms): 14 s on one shared H100.", "rev-vdW-DF2 relaxation of a slab, 4 runs (96 to 112 atoms): 58 to 421 s each on 16 vCPUs (AMD EPYC, Intel Xeon).", "rev-vdW-DF2 single point on a slab, with a search for lower electronic states, 2 runs (96 atoms): 30 to 457 s each on 16 vCPUs (AMD EPYC).", "r²SCAN+rVV10 single point on a slab, with a search for lower electronic states (96 atoms): 206 s on 16 vCPUs (AMD EPYC).", "optB88-vdW single point on a slab, with a search for lower electronic states (96 atoms): 52 s on 16 vCPUs (AMD EPYC).", "RPBE single point on a slab, with a search for lower electronic states (96 atoms): 39 s on 16 vCPUs (AMD EPYC)."]}